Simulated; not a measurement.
{"formula": "BiOS", "space_group": "I4/mmm", "property": "Seebeck coefficient against doping and temperature", "of": {"carriers": "holes"}, "method": {"name": "Boltzmann equation at a constant relaxation time, on r²SCAN's bands with spin–orbit coupling and without rVV10", "program": "The DFT code and BoltzTraP2 26.3.1", "known_error": "In our tests on 18 doped crystals with gaps under 1 eV in r²SCAN, it missed 76 measured coefficients by 24 μV/K in the median, and nine in ten by under 100."}, "notes": ["BoltzTraP2 interpolated the bands from 602 k-points that symmetry leaves distinct, and misses further points near the edges by about 1 meV.", "The undoped values hang on the gap, and the coefficient above all on the assumption that electrons and holes have the same relaxation time. At 300 K they hold only for a perfect crystal, since a real one's defects can outnumber so few carriers. At 300 K the coefficient can be tens of μV/K off, since the sums count no state over 18 kT from the Fermi level.", "Each mass is that of one parabolic band with as many holes and the same conductivity or Seebeck coefficient. Those are of the holes alone, and count the undoped crystal's own among them.", "The values without an axis are for grains of all orientations side by side.", "While one sign of carrier conducts, the coefficient depends on how the relaxation time changes with energy, and not on its length. The second set of values has scattering in proportion to the density of states, which in doped crystals missed measurements by more, nearly always falling short, and sometimes had the wrong sign.", "Doping only moves the Fermi level in the static crystal's bands, which is crude at 10²¹ per cm³. Phonon drag and polarons are left out, and whether the crystal can be so doped or so heated isn't calculated.", "The remaining notes are on the crystal's structure and ground state.", "Without spin–orbit coupling, the gap in r²SCAN+rVV10 of a compound of Pb, Bi or Po can be far wider than the real one, as it is in PbTe and Bi₂Te₃.", "With spin–orbit coupling a gap in r²SCAN+rVV10 is usually too narrow, so it needn't be nearer the real one than the gap without."], "caution": "Some of these results are doubtful; see the notes after them.", "values": {"net_doping_per_cm3": [1e+18, 1e+19, 1e+20, 1e+21], "seebeck_coefficient_microvolt_per_K": {"300 K": [667, 469, 273, 92], "600 K": [222, 516, 338, 145], "900 K": [0, 183, 362, 180]}, "seebeck_coefficient_with_scattering_by_density_of_states_microvolt_per_K": {"300 K": [624, 427, 238, 86], "600 K": [-416, 205, 313, 128], "900 K": [-292, -294, 159, 158]}, "seebeck_coefficient_by_axis_microvolt_per_K": {"a": {"300 K": [668, 470, 274, 93], "600 K": [216, 517, 340, 147], "900 K": [2, 185, 365, 183]}, "c": {"300 K": [660, 462, 266, 85], "600 K": [276, 506, 324, 126], "900 K": [-20, 165, 338, 150]}}, "conductivity_over_relaxation_time_1e18_per_ohm_m_s": {"300 K": [0.056, 0.55, 5.4, 46], "600 K": [0.12, 0.47, 4.5, 41], "900 K": [0.96, 0.97, 4.1, 37]}, "conductivity_over_relaxation_time_by_axis_1e18_per_ohm_m_s": {"a": {"300 K": [0.073, 0.73, 7.1, 61], "600 K": [0.16, 0.62, 6.0, 55], "900 K": [1.3, 1.3, 5.5, 50]}, "c": {"300 K": [0.021, 0.21, 2.0, 16], "600 K": [0.039, 0.17, 1.6, 14], "900 K": [0.3, 0.31, 1.3, 11]}}, "undoped_seebeck_coefficient_microvolt_per_K": {"300 K": -40, "600 K": -26, "900 K": -21}, "undoped_seebeck_coefficient_with_scattering_by_density_of_states_microvolt_per_K": {"300 K": -814, "600 K": -422, "900 K": -290}, "undoped_seebeck_coefficient_by_axis_microvolt_per_K": {"a": {"300 K": -70, "600 K": -33, "900 K": -19}, "c": {"300 K": 244, "600 K": 28, "900 K": -41}}, "undoped_conductivity_over_relaxation_time_1e18_per_ohm_m_s": {"300 K": 0.00038, "600 K": 0.12, "900 K": 0.97}, "undoped_conductivity_over_relaxation_time_by_axis_1e18_per_ohm_m_s": {"a": {"300 K": 0.00052, "600 K": 0.16, "900 K": 1.3}, "c": {"300 K": 0.00011, "600 K": 0.037, "900 K": 0.31}}, "undoped_carriers_of_each_sign_per_cm3": {"300 K": 2800000000000000.0, "600 K": 9.9e+17, "900 K": 8.5e+18}, "fermi_level_below_the_valence_band_top_eV": {"300 K": [-0.14, -0.08, -0.02, 0.07], "600 K": [-0.31, -0.22, -0.09, 0.05], "900 K": [-0.37, -0.33, -0.18, 0.02]}, "conductivity_mass_in_electron_masses": {"300 K": [0.51, 0.51, 0.52, 0.61], "600 K": [0.61, 0.61, 0.62, 0.68], "900 K": [0.7, 0.7, 0.71, 0.76]}, "seebeck_mass_in_electron_masses": {"300 K": [3.8, 3.8, 3.8, 3.3], "600 K": [3.2, 3.2, 3.2, 2.9], "900 K": [2.9, 2.9, 2.9, 2.7]}, "highest_power_factor_over_relaxation_time_1e10_W_per_m_K2_s": {"300 K": 53, "600 K": 90, "900 K": 120}, "doping_at_that_power_factor_per_cm3": {"300 K": 4e+20, "600 K": 7e+20, "900 K": 1e+21}, "seebeck_coefficient_at_that_power_factor_microvolt_per_K": {"300 K": 168, "600 K": 176, "900 K": 180}, "gap_of_these_bands_eV": 0.51}, "structure": {"cell": {"a": 3.915, "c": 14.578}, "sites": [["Bi", "4e", 0, 0, 0.1629], ["O", "4d", 0, 0.5, 0.25], ["S", "4e", 0, 0, 0.4291]], "relaxed_in": "r²SCAN+rVV10", "starting_structure": "a calculated one from the Alexandria database"}, "ground_state": {"method": "r²SCAN+rVV10", "program": "dft", "energy_above_hull_meV_per_atom": 81, "magnetic_order": "none"}, "notes_on_the_results": {"notes": ["The undoped crystal's own electrons and holes change the coefficient by 10 μV/K or more up to 10¹⁹ per cm³ at 600 K and up to 10²⁰ at 900 K, and the second set's often at heavier doping and lower temperature too. Those values hang on the gap, and on giving electrons and holes the same relaxation time. r²SCAN usually makes a gap too narrow. HSE06 gives these bands a gap of 0.92 eV.", "The bands have a gap of 0.51 eV, against a gap of 0.64 eV without spin–orbit coupling.", "Within 0.3 eV of their top, the valence bands have maxima at a point near k = (0.28, 0.2, 1) (4 valleys) and at a point near k = (0.44, 0, 0) (4 valleys, 0.27 eV lower). Here k is in the reciprocal axes of the conventional cell. Valleys with a barrier of under 15 meV between them count as one.", "The highest power factor is sought among the dopings of 10¹⁷ to 10²¹ per cm³ that give the coefficient the carriers' own sign, and leave the Fermi level within 0.5 eV of the gap. At 900 K it is still rising at one of those limits."]}, "run_times": {"this_property": ["r²SCAN single point, 2 runs (6 atoms): 5 s (72 k-points) and 8 s (400 k-points) on 4 vCPUs (AMD EPYC).", "r²SCAN single point with band energies, 2 runs (6 atoms, 243 k-points): 6 s (bands at 19 k-points) and 9 s (bands at 128 k-points) on 4 vCPUs (AMD EPYC).", "r²SCAN+SOC single point with band energies, 2 runs (6 atoms, 243 k-points): 9 s (bands at 48 k-points) and 24 s (bands at 160 k-points) on 4 vCPUs (Intel Xeon 6975P-C).", "r²SCAN+SOC single point with band energies, 2 runs (6 atoms, 243 k-points): 15 s (bands at 175 k-points) and 40 s (bands at 259 k-points) on 16 vCPUs.", "BoltzTraP2, band interpolation and Boltzmann transport (6 atoms, 4 bands, 602 irreducible k-points): 26 s on 4 vCPUs (AMD EPYC).", "BoltzTraP2, band interpolation and search for valleys (6 atoms, 4 bands, 602 irreducible k-points): 21 s on 4 vCPUs (Intel Xeon).", "Together these used 22 vCPU-minutes."]}}